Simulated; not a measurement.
{"formula": "Ba2Ca3Ga2", "space_group": "C2/m", "property": "orbital make-up of the electronic states", "method": {"name": "r²SCAN, with Löwdin's projections of the states", "program": "our DFT code", "known_error": "In our tests on 61 crystals, our DFT code and VASP agreed within 0.05 eV on a centre and 1 point on a share nine times in ten, but another choice of orbitals often changes a share by 10 to 60% of itself, and typically moves a centre by 0.1 eV, or by 0.3 for an early metal's d and 0.7 for a metal's p."}, "notes": ["Our DFT code projects the states on free atoms' orbitals, made orthogonal by Löwdin's method, and our own script averages over energy, so counts and shares are approximate."], "caution": "Some of these results are doubtful; see the notes after them.", "values": {"filled_shells": null, "shares_at_the_fermi_level_percent": null}, "structure": {"cell": {"a": 12.312, "b": 5.194, "c": 8.705, "beta": 110.38}, "sites": [["Ba", "4i", 0.3595, 0, 0.1991], ["Ca", "2a", 0, 0, 0], ["Ca", "4i", 0.141, 0, 0.4361], ["Ga", "4i", 0.3484, 0, 0.7821]], "relaxed_in": "r²SCAN", "starting_structure": "a calculated one from the Alexandria database"}, "ground_state": {"method": "r²SCAN", "program": "our DFT code", "energy_above_hull_meV_per_atom": 57, "magnetic_order": "antiferromagnetic"}, "notes_on_the_results": {"notes": ["A run for this analysis departs from the ground state's: a moment differs by 0.16 μB. So one of the two isn't converged, or they are in different states. For that reason its figures, which follow, don't count as the crystal's values. Filled states per atom, of the shells that this analysis covers, with their centre, and in brackets their mean energies around the 10% and the 90% mark: Ba 5p, 6.0 electrons at −14.18 eV (−14.34 to −14.09); Ga 4s, 1.7 electrons at −5.61 eV (−6.00 to −3.67); Ga 4p, 3.5 electrons at −0.93 eV (−2.12 to −0.20). Energies are from the Fermi level, and states are counted down to −17 eV. A shell may have gaps between its marks, and a little weight in a distant band can pull either one far out.", "A run for this analysis departs from the ground state's: a moment differs by 0.16 μB. So one of the two isn't converged, or they are in different states. For that reason its figures, which follow, don't count as the crystal's values. States at the Fermi level, per eV and per atom of each element: Ba 5d 0.238, Ca 3d 0.159, Ga 4s 0.008 and Ga 4p 0.364. So the states there are 25% Ba 5d, 25% Ca 3d, 1% Ga 4s, 38% Ga 4p and 11% in other orbitals. The d shells of Ba and Ca are wide enough to take in part of their neighbours' states, so their shares can be too high. All the states, of both spins, per eV and atom: 0.271 at the Fermi level. Below it they average 0.885 over 0.3 eV and 0.787 over 1.5 eV, and above it 0.810 and 1.056. Averaged over about 0.1 eV, the curve that gives those means has 0.520 at its own Fermi level, so the figures at the Fermi level depend much on how the states are smeared and sampled. Within 1.5 eV of the Fermi level, and averaged over about 0.1 eV, that density is highest (1.38) at +0.40 eV. It is lowest (0.45) at −1.45 eV.", "The remaining notes are on the crystal's structure and ground state.", "DFT often gives a metal weak moments that the real one lacks, so this one's may not be real."]}, "run_times": {"this_property": ["Our DFT code, r²SCAN single point with density of states, 8 runs (7 atoms, 1,568-point k-mesh for the density of states, spin-polarised): from 4.9 min (320 k-points) to 11 min (847 k-points) on 16 vCPUs (AMD EPYC), summing to 59 min.", "Of these, the runs added for the analysis of the shells (methods run: r²SCAN) used 7.9 vCPU-hours.", "Of these, the runs added for the analysis of the Fermi level (methods run: r²SCAN) used 7.9 vCPU-hours.", "A calculation may also rest on runs that weren't added for it."]}}